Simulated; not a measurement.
{"formula": "Cr2NiRh", "space_group": "Pmmn", "property": "plasma frequency and Fermi velocity", "method": {"name": "r²SCAN", "program": "The DFT code and BoltzTraP2 26.3.1", "known_error": "In our tests on 28 metals, its plasma frequencies missed the measured ones by 13% in the median and were mostly too high, most of all in the magnets Fe and FeSn, at 1.7 and 2.6 times the measured."}, "notes": ["The sums over the Fermi surface are at 300 K, without spin–orbit coupling. The plasma frequency is Drude's, unscreened. All electrons are taken to have one mean free path λ, which isn't calculated. Correlations that make electrons heavier are left out.", "These are the figures of the magnetic order that is given, and can change much with that order.", "The remaining notes are on the crystal's structure and ground state.", "r²SCAN puts the magnetic metals Cr, Fe and Co too low in energy beside many of their compounds, so one that has been made can seem unstable, most of all where that element is among its competing phases.", "r²SCAN can give a metal moments that are too large, or that the real one lacks, and can choose the wrong order.", "r²SCAN's large moments on Cr made several metals' volumes over 5% too large in our tests."], "caution": "Some of these results are doubtful; see the notes after them.", "values": {"plasma_frequency_eV": 3.23, "rms_fermi_velocity_1e5_m_per_s": 2.44, "resistivity_times_mean_free_path_1e-16_ohm_m2": 13.3, "lowest_plasma_frequency_eV": 2.99, "highest_plasma_frequency_eV": 3.59, "resistivity_times_mean_free_path_along_best_axis_1e-16_ohm_m2": 10.8, "resistivity_times_mean_free_path_along_worst_axis_1e-16_ohm_m2": 15.1}, "structure": {"origin_choice": 2, "cell": {"a": 4.208, "b": 5.223, "c": 4.609}, "sites": [["Cr", "4e", 0.25, 0.0006, 0.1713], ["Ni", "2a", 0.25, 0.25, 0.6715], ["Rh", "2b", 0.25, 0.75, 0.6605]], "relaxed_in": "r²SCAN", "starting_structure": "a calculated one from the Alexandria database"}, "ground_state": {"method": "r²SCAN", "program": "dft", "energy_above_hull_meV_per_atom": 16, "magnetic_order": "antiferromagnetic"}, "notes_on_the_results": {"notes": ["The plasma frequency is 3.59 eV along a, 3.09 along c and 2.99 along b, with a root mean square of 3.23. On their own k-mesh, these sums have 0.85 states per eV and atom at the Fermi level.", "The resistivity times λ is 10.8 × 10⁻¹⁶ Ω m² along a, 15.1 along c and 15.1 along b, with a harmonic mean of 13.3.", "A check of the slopes at some points suggests that the interpolation makes the plasma frequency about 3% too low."]}, "run_times": {"this_property": ["r²SCAN single point with band energies, 50 runs (16 atoms, 432 k-points, spin-polarised): from 35 s (bands at 75 k-points) to 88 s (bands at 320 k-points) on 16 vCPUs, summing to 48 min.", "BoltzTraP2, band interpolation and Boltzmann transport, 4 runs (16 atoms, 24 bands): from 6 s (75 irreducible k-points) to 16 s (1,215 irreducible k-points) on 4 vCPUs (Intel Xeon), summing to 34 s.", "BoltzTraP2, band interpolation and Boltzmann transport, 2 runs (16 atoms, 24 bands): 53 s (3,352 irreducible k-points) and 6.1 min (8,947 irreducible k-points) on 32 vCPUs.", "Together these used 16 vCPU-hours."]}}